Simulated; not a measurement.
{"formula": "AgZn3GaS5", "space_group": "P1", "property": "point defect", "of": {"defect": "Ni on Zn's site", "site": ["Zn", "1a", 0.0056, 0.7866, 0.407]}, "method": {"name": "HSE06 supercell at one k-point, with the atoms held where r²SCAN left them after a search in PBEsol, and corrected for its size", "program": "VASP 6.6.1, with our DFT code for the band gap and the permittivities, and pydefect 0.10.1 for the correction", "known_error": "Twelve levels of V to Ni in five semiconductors, none an oxide or halide, lay 0.2 eV too near the valence band on average and up to 0.75."}, "notes": ["Where Ni has a partly filled d or f shell, its levels are less sure, since its structures and spins come from semilocal functionals, and a hybrid too can misplace such a shell.", "An electron that might trap itself beside it wasn't sought. Only the nearest neighbours are listed, so longer bonds may be left out.", "The remaining notes are on the crystal's structure and ground state.", "r²SCAN puts Cu's and Ag's filled d levels too high, so such a compound's gap is typically 0.6 to 1.1 eV too narrow, and can close."], "caution": "Some of these results are doubtful; see the notes after them.", "values": {"host_band_gap_eV": 2.85, "stable_charges": [0, -1], "further_charges_may_be_stable": true, "transition_levels": [{"charges": "0/-1", "above_valence_band_eV": 1.93, "below_conduction_band_eV": 0.92}]}, "structure": {"cell": {"a": 6.339, "b": 6.667, "c": 10.193, "alpha": 70.97, "beta": 90, "gamma": 89.96}, "sites": [["Ag", "1a", 0, 0, 0], ["Ag", "1a", 0.4981, 0.1329, 0.4015], ["Zn", "1a", 0.0056, 0.7866, 0.407], ["Zn", "1a", 0.0064, 0.4077, 0.1982], ["Zn", "1a", 0.497, 0.3434, 0.9973], ["Zn", "1a", 0.5087, 0.9243, 0.8072], ["Zn", "1a", 0.512, 0.5241, 0.6027], ["Zn", "1a", 1.0029, 0.596, 0.8029], ["Ga", "1a", 0.0052, 0.1915, 0.6002], ["Ga", "1a", 0.5057, 0.7268, 0.2027], ["S", "1a", 0.1007, 0.1283, 0.4016], ["S", "1a", 0.1356, 0.5154, 0.6051], ["S", "1a", 0.1349, 0.3567, 1.0011], ["S", "1a", 0.1393, 0.9303, 0.784], ["S", "1a", 0.1457, 0.7206, 0.2161], ["S", "1a", 0.6025, 0.9985, 0.0085], ["S", "1a", 0.6338, 0.6, 0.7976], ["S", "1a", 0.6369, 0.7737, 0.4], ["S", "1a", 0.6377, 0.4181, 0.1877], ["S", "1a", 0.6456, 0.1926, 0.6179]], "relaxed_in": "r²SCAN", "starting_structure": "a calculated one from the Materials Project"}, "ground_state": {"method": "r²SCAN", "program": "our DFT code", "energy_above_hull_meV_per_atom": 13, "magnetic_order": "none"}, "notes_on_the_results": {"notes": ["Charges from +4 to −2 were calculated, in a supercell of 80 atoms whose images lie 12.0 Å apart. There, at one mean-value k-point, away from Γ, VASP relaxed 36 defect structures with PBEsol, and then, with r²SCAN, the best at each charge that the defect held. A relaxation stops, often at its first step in the second functional, once it is predicted to gain under 4 meV more in the first or 8 meV in the second, and that gain is counted. One that runs out of steps may have up to 50 meV left. The size correction (after Kumagai and Oba) uses a static permittivity of 8.5 to 8.9 by axis. Of three sites it is on the one that is lowest at a charge of 0, by 0.01 and 0.08 eV in PBEsol. Its other charges were started only there, and on another site its levels may differ. Of the six sites that Zn has, only three were calculated.", "VASP then ran HSE06 on six of the defect's structures and on the perfect cell, with the atoms held. Those are the states that were stable in r²SCAN or might become so, with any other spin that lay lowest in PBEsol but that neither of the two could hold, and the hybrid hasn't tested any other charge. The valence-band top is the perfect cell's highest level, moved by r²SCAN's step from its k-point to the true top, and the gap of 2.9 eV is HSE06's by our DFT code.", "As the Fermi level rises through the gap, the defect's charge goes from 0 to −1. (0/−1) lies 1.93 eV above the valence-band top and 0.92 eV below the conduction-band bottom. No positive state was found to be stable in the gap (though the crossing (+1/0) lies only 0.22 eV inside the valence band).", "Counting from the valence-band top, the study from r²SCAN's energies, in the same gap, has (+1/0) at 0.32 eV; (0/−1) at 1.92 eV.", "At a charge of 0, with two unpaired electrons and 87% of the atoms' spin on one Ni, it has 4 S at 2.28 to 2.32 Å, where Zn had 4 S at 2.31 to 2.38 Å. At a charge of −1, with one unpaired electron and 95% of the atoms' spin on one Ni, it has 4 S at 2.23 to 2.30 Å, where Zn had 4 S at 2.31 to 2.38 Å.", "In HSE06 some of the charge is in a band at a charge of +2, so that state is left out.", "At a charge of +4 the run of a structure that isn't among the stable ones in r²SCAN didn't finish soundly, and is left out.", "HSE06 often makes so wide a gap too narrow, by a few tenths of an eV or, in the widest, by over 2 eV, so levels may lie further from one edge or both than is given, and one just inside the true gap may be missed."]}, "run_times": {"this_property": ["Our DFT code, r²SCAN single point (20 atoms, 24 k-points): 15 s on 4 vCPUs (AMD EPYC 9R45).", "Our DFT code, HSE06 single point (20 atoms, 24 k-points): 3.4 min on 16 vCPUs (AMD EPYC).", "Our DFT code, r²SCAN single point with band energies (20 atoms, 75 k-points, bands at 4 k-points): 51 s on 4 vCPUs (AMD EPYC 9R45).", "Our DFT code, r²SCAN DFPT Γ-point phonons, permittivity and Born charges with their ground state (20 atoms, 36 k-points, further k-points of its own for the field's response): 3.8 min on 16 vCPUs (AMD EPYC).", "pydefect, finite-size charge corrections, 41 runs: 2 to 3 s each on 4 vCPUs, summing to 94 s.", "Its runs, timed or not, include those on the perfect crystal, and the semilocal search for the defect's structures."]}}